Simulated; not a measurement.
{"formula": "CdZnTe2", "space_group": "P3m1", "property": "point defect", "of": {"defect": "Li on Zn's site"}, "method": {"name": "HSE06 supercell at one k-point, with the atoms held where r²SCAN+rVV10 left them after a search in PBEsol, and corrected for its size", "program": "VASP 6.6.1, with our DFT code for the band gap and the permittivities, and pydefect 0.10.1 for the correction"}, "notes": ["Charges from +1 to −1 were calculated, in a supercell of 48 atoms whose images lie 11.5 Å apart. There, at one mean-value k-point, away from Γ, VASP relaxed eight defect structures with PBEsol, and then, with r²SCAN+rVV10, the best at each charge that the defect held. A relaxation stops, often at its first step in the second functional, once it is predicted to gain under 4 meV more in the first or 8 meV in the second, and that gain is counted. One that runs out of steps may have up to 50 meV left. The size correction (after Kumagai and Oba) uses a static permittivity of 10.1 to 10.5 by axis.", "Only the nearest neighbours are listed, so longer bonds may be left out.", "A shallow level's depth isn't the hybrid's own, since the model takes its mass and permittivity from the study in r²SCAN.", "The remaining notes are on the crystal's structure and ground state.", "The gap in r²SCAN+rVV10 is typically 20 to 30% too narrow, by our tests.", "With spin–orbit coupling a gap in r²SCAN+rVV10 is usually too narrow, so it needn't be nearer the real one than the gap without."], "caution": "Some of these results are doubtful; see the notes after them.", "structure": {"cell": {"a": 4.434, "c": 7.355}, "sites": [["Cd", "1a", 0, 0, 0], ["Zn", "1b", "1/3", "2/3", 0.4924], ["Te", "1a", 0, 0, 0.3819], ["Te", "1b", "1/3", "2/3", 0.8508]], "relaxed_in": "r²SCAN+rVV10", "starting_structure": "a calculated one from the Alexandria database"}, "values": {"host_band_gap_eV": 1.69, "stable_charges": [0, -1], "transition_levels": [{"charges": "0/-1", "above_valence_band_eV": 0.08, "below_conduction_band_eV": 1.61, "kind": "shallow acceptor"}]}, "ground_state": {"method": "r²SCAN+rVV10", "program": "our DFT code", "energy_above_hull_meV_per_atom": 25, "magnetic_order": "none"}, "notes_on_the_results": {"notes": ["VASP then ran HSE06 on two of the defect's structures and on the perfect cell, with the atoms held. Those are the states that were stable in r²SCAN or might become so, and the hybrid hasn't tested any other charge. The valence-band top is the perfect cell's highest level, moved by r²SCAN's step from its k-point to the true top, and the gap of 1.7 eV is HSE06's by our DFT code. These values leave out spin–orbit coupling, which narrows the ground state's gap by 0.27 eV.", "As the Fermi level rises through the gap, the defect's charge goes from 0 to −1. (0/−1) is shallow: no deeper state of its hole was found, and a hydrogen-like model with a calculated band mass of 0.61 free-electron masses binds it by roughly 0.08 eV. No positive state was found to be stable in the gap.", "Counting from the valence-band top, the study from r²SCAN+rVV10's energies, in the same gap, has (0/−1) shallow, about 0.08 eV from the valence-band top by a hydrogen-like model.", "At a charge of −1, it has 4 Te at 2.69 to 2.76 Å, where Zn had 4 Te at 2.64 to 2.69 Å.", "In HSE06 some of the charge is in a band at a charge of 0, so that state is left out.", "These further numbers aren't settled. A state at a charge of 0 isn't counted, since some of the charge is in a band. If it is counted, then by HSE06's own states, at 0 and −1, (0/−1) lies 0.05 eV above the valence-band top. The energy of so spread a hole depends on the cell. At its one k-point, the perfect crystal's highest filled level lies 0.21 eV below the valence-band top, and the hole gains up to 0.09 eV by exchange with itself.", "The remaining notes are on the crystal's structure and ground state.", "Another structure of this formula, one from the Materials Project in space group I-42d, lies 22 meV per atom below the crystal."], "on_the_method": {"known_error": "Only two deep acceptors' levels were checked, which were 0.06 and 0.13 eV deeper than measured."}}, "run_times": {"this_property": ["Our DFT code, r²SCAN single point, 2 runs (4 atoms): 3 s (75 k-points) and 6 s (375 k-points) on 4 vCPUs (AMD EPYC).", "Our DFT code, r²SCAN single point with band energies, 2 runs (4 atoms, 75 k-points): 4 s (bands at 7 k-points) and 7 s (bands at 68 k-points) on 4 vCPUs (AMD EPYC).", "Our DFT code, HSE06 single point (4 atoms, 144 k-points): 20 s on 16 vCPUs (AMD EPYC).", "Our DFT code, r²SCAN single point with band energies (4 atoms, 196 k-points, bands at 4 k-points): 6 s on 4 vCPUs (AMD EPYC).", "Our DFT code, r²SCAN DFPT Γ-point phonons, permittivity and Born charges with their ground state (4 atoms, 240 k-points, 756-point k-mesh for the density and further k-points of its own for the field's response): 38 s on 16 vCPUs (AMD EPYC).", "pydefect, finite-size charge corrections, 8 runs: 2 s each on 4 vCPUs (AMD EPYC), summing to 16 s.", "Its runs, timed or not, include those on the perfect crystal, and the semilocal search for the defect's structures."]}}